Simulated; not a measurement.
{"step": "Ti(CH3CH(CH3)O)(NH3)* → Ti(CH3CH(CH3)O)* + NH3*", "face": "TiN(100)", "about": "Part of a network of reactions for the thermal atomic layer deposition of TiN on itself. The slab was cut from the crystal at rev-vdW-DF2's lattice (a = 4.230 Å), and is 6.4 Å thick, with its lowest 50% of atoms held and N and Ti outermost. In rev-vdW-DF2 it had the lowest surface energy of 6 endings with the film's own formula, of 6 low-index faces that aren't polar, each in its smallest cell. In rev-vdW-DF2's tests of this slab with Cl, CO and an adatom, a finer k-mesh than the energies' moved an energy of adsorption by up to 0.03 eV (1.4%), a wider cell (where the site was the same) by 0.010 eV (0.5%), and more held layers by 0.12 eV (6.2%), where the percentages are of those energies' mean size. Its low work function can bring the program's warning of density in the vacuum, but 7.5 Å more vacuum moved the energies of NH₃, NH₂ and Br by under 0.001 eV (0.1% of their binding). Vibrations are taken on a rigid slab, so by the reduced mass the stretch of a bond to one of its N, other than H's, can be a quarter or more too low.", "method": "Plane-wave PAW DFT in our DFT code. rev-vdW-DF2 made the structures and vibrations, from starts that learned potentials proposed, and r²SCAN+rVV10, optB88-vdW and RPBE are single points on those structures. optB88-vdW is close kin to rev-vdW-DF2, so their agreement shows little, and RPBE has no dispersion, so it binds large fragments too weakly. A star marks what is adsorbed. Each fragment is alone in its cell on a clean face, where a film that grows is crowded and rough. Energies are electronic, with no zero-point energy unless they say so. The slab is Ti48N48, with its lowest 48 atoms held, in a cell of 1.07 nm² by 25 Å, with a dipole correction. Its k-mesh is 2×2 shifted for structures and 3×3 for energies, which are extrapolated from a Gaussian smearing of 0.2 eV. Each energy had a search for lower electronic states. rev-vdW-DF2's also tested for a magnet, and the other methods have spin only where it found one. Wavenumbers are with the slab held still, so by the reduced mass the stretch of a bond to one of its atoms is too low, by up to about half where that atom is much the lighter. Reactants and products are each at their lowest found, and apart, from runs that aren't among those timed here. Atoms count as bonded within 1.22 times the sum of their covalent radii plus 0.1 Å, and hollows of different stacking aren't told apart.", "search": "The learned potential PET-MAD began 18 scans and 40 guesses with the bonds half made, and refined the lowest, which it also tried at 24 other places. Another learned potential climbed from 32 copies of the lowest tops. DFT tried 4 of the lowest paths, and a lower one may exist. Moves between sites and conformers are taken to be faster than the step. One calculator jumped between all these structures, which is the likely cause of any warning on its trajectory's energy.", "known_errors": ["Against 15 barriers of small molecules on Ru, Rh, Ir and NiAl, derived from measurements (three are those of functionals that match molecular beams, one of them RPBE), the mean absolute error was 0.41 eV (46% of the mean size) in rev-vdW-DF2, 0.50 (55%) in r²SCAN+rVV10, 0.35 (39%) in optB88-vdW and 0.16 (18%) in RPBE. On average rev-vdW-DF2 put the 7 from the gas 0.56 eV (77%) too low, the 5 splittings on the surface 0.29 eV (31%) too low and the 3 recombinations 0.28 eV (22%) too high. In rev-vdW-DF2, 29 differences between them of over 0.2 eV (0.87 on average) were 58% off, and 86% had the right sign. So rev-vdW-DF2 missed our pass mark (0.2 eV and 25%, with differences under 50% off and 85% right in sign). RPBE met it. Trends between faces are barely tested. No measured case had a halogen, a precursor or a large ligand, or was on Mo or a silicide.", "In all 26 whole reactions that were checked against tabulated enthalpies (of metal halides, carbonyls and RuO₄), all four methods put the way from the gaseous precursor to the film too far uphill, by a mean 1.6 to 1.9 eV a molecule (47% to 57% of the mean size). Their spread doesn't show this error, and how it's shared among the steps is unknown.", "A random 162 steps were searched again on PET-MAD alone, about three times as hard and from another seed. In rev-vdW-DF2 its top was over 0.1 eV lower (about 14% of a typical barrier) in 24, and that much higher in 11. Only 10 of the lower ones were converged saddles that lead to the products, and those were at most 0.5 eV lower.", "As a test of the program alone, VASP made r²SCAN+rVV10 single points on the same structures for 1099 steps of smaller fragments without spin. Its barriers differed from our DFT code's by a mean 0.004 eV (0.6% of their mean size), and by at most 0.03."], "outcome": "The top is a saddle that was converged on DFT's forces, with a negative curvature along its mode. DFT relaxations from its two sides gave the structures before and after it. Those could stop at 0.05 eV/Å, so either may be a shelf and no true minimum.", "top_above_the_reactants_eV": {"rev-vdW-DF2": 0.73, "r²SCAN+rVV10": 0.51, "optB88-vdW": 0.7, "RPBE": 0.72, "range": "0.22 eV, 33% of their mean size (0.22 eV without RPBE)"}, "reaction_energy_eV": {"rev-vdW-DF2": 0.4, "r²SCAN+rVV10": 0.22, "optB88-vdW": 0.37, "RPBE": 0.37, "range": "0.18 eV, 53% of their mean size (0.18 eV without RPBE)", "signs": "agree"}, "rates": {"about": "By transition-state theory, at kT/h over the highest in free energy of the top and the two sides, with no tunnelling, diffusion or count of equivalent paths. Where two fragments meet, a constant is per site, and is to be multiplied by both coverages. The adsorbate's atoms vibrate harmonically on a rigid slab, with imaginary modes and those under 50 cm⁻¹ raised to that, which understates the entropy of what is loosely bound.", "°C": [200, 300, 400], "forward": {"rev-vdW-DF2_zero_point_change_to_the_top_eV": -0.01, "rev-vdW-DF2_prefactor_over_the_top_at_300_°C_per_s": "2.6e+12", "log10_rate_constant_per_s": {"rev-vdW-DF2": [4.7, 6.1, 7.0], "r²SCAN+rVV10": [7.0, 8.0, 8.7], "optB88-vdW": [5.0, 6.3, 7.3], "RPBE": [4.8, 6.2, 7.1], "range": [2.3, 1.9, 1.7], "range_without_RPBE": [2.3, 1.9, 1.7]}}, "backward": {"rev-vdW-DF2_zero_point_change_to_the_top_eV": -0.03, "rev-vdW-DF2_prefactor_over_the_top_at_300_°C_per_s": "2.9e+12", "log10_rate_constant_per_s": {"rev-vdW-DF2": [9.2, 9.8, 10.2], "r²SCAN+rVV10": [9.7, 10.2, 10.5], "optB88-vdW": [9.2, 9.8, 10.2], "RPBE": [9.1, 9.7, 10.1], "range": [0.6, 0.5, 0.4], "range_without_RPBE": [0.5, 0.4, 0.3]}}}, "in_rev-vdW-DF2": {"apart": {"Ti(CH3CH(CH3)O)(NH3)*": "Ti to 1 N and 4 Ti; O to 1 Ti", "Ti(CH3CH(CH3)O)*": "Ti to 1 N and 4 Ti; O to 1 Ti", "NH3*": "N to 1 Ti"}, "along_the_path": {"before": {"eV_against_the_top_on_the_structures_mesh": -0.72, "parting_Ti1–N13_Å": 2.21, "bonded": "Ti to 1 N and 4 Ti; O to 1 Ti"}, "top": {"eV_against_the_top_on_the_structures_mesh": 0.0, "parting_Ti1–N13_Å": 2.71, "bonded": "Ti to 1 N and 4 Ti; O to 1 Ti; N to 1 Ti"}, "after": {"eV_against_the_top_on_the_structures_mesh": -0.04, "parting_Ti1–N13_Å": 3.0, "bonded": "Ti to 1 N and 4 Ti; O to 1 Ti; N to 1 Ti"}}, "at_the_top": {"bonds_to_the_slab_Å": {"Ti1–N(s)": [1.89], "Ti1–Ti(s)": [2.77, 2.82, 3.06, 3.12], "O12–Ti(s)": [2.24], "N13–Ti(s)": [2.43]}, "own_bonds_Å": {"C2–C6": 1.52, "C6–C8": 1.52, "Ti1–O12": 1.91, "C6–O12": 1.43}, "bader_charge_e": 0.23, "bader_charges_e": {"Ti1": 0.98, "C2": 0.02, "C6": 0.52, "C8": 0.02, "O12": -1.19, "N13": -1.15}, "work_function_eV": {"clean": 3.17, "with_it": 2.65}, "d_band_centre_of_the_bonded_atoms_when_clean_eV": 0.79, "moment_of_the_cell_μB": 1.63, "largest_move_of_a_slab_atom_Å": 0.15, "wavenumbers_cm-1": "143i 46 51 70 91 113 129 150 152 192 222 224 275 299 342 377 417 459 495 509 827 890 909 944 1093 1100 1115 1143 1310 1322 1340 1356 1418 1424 1438 1448 1562 1583 2884 2923 2927 2985 2991 3001 3006 3203 3346 3424", "structure_Å": "Ti1 0.00 0.00 1.87; C2 0.64 3.48 3.52; H3 1.25 3.74 2.63; H4 0.51 4.39 4.12; H5 1.21 2.75 4.11; C6 -0.70 2.90 3.10; H7 -1.26 3.68 2.54; C8 -1.53 2.45 4.29; H9 -1.02 1.65 4.84; H10 -1.70 3.29 4.98; H11 -2.52 2.09 3.96; O12 -0.50 1.81 2.20; N13 -2.56 -0.76 2.34; H14 -3.53 -1.00 2.08; H15 -2.60 0.06 2.95; H16 -2.18 -1.56 2.88; Ti(s) 0.29 -2.40 -0.10; Ti(s) -0.57 1.93 -0.04; Ti(s) 2.03 0.19 -0.09; Ti(s) -2.28 -0.66 -0.07; N(s) -0.14 -0.24 0.00"}}, "run_times": ["a search for a fragment's poses with the learned potential PET-MAD (112 atoms): 656 s on 16 vCPUs (AMD EPYC).", "a search for a step's saddles with the learned potential PET-MAD (112 atoms): 1,135 s on 16 vCPUs (AMD EPYC).", "rev-vdW-DF2 search for a saddle and its ends in our DFT code, with the learned potential PET-MAD choosing the steps, 2 runs (112 atoms): 1,817 to 3,946 s each on 16 vCPUs (Intel Xeon).", "rev-vdW-DF2 relaxation of a slab in our DFT code (96 atoms): 72 s on 16 vCPUs (Intel Xeon).", "rev-vdW-DF2 single point on a slab in our DFT code, with a search for lower electronic states, 2 runs (96 atoms): 53 to 339 s each on 16 vCPUs (AMD EPYC, Intel Xeon).", "r²SCAN+rVV10 single point on a slab in our DFT code, with a search for lower electronic states (96 atoms): 141 s on 16 vCPUs (AMD EPYC).", "optB88-vdW single point on a slab in our DFT code, with a search for lower electronic states (96 atoms): 53 s on 16 vCPUs (AMD EPYC).", "RPBE single point on a slab in our DFT code, with a search for lower electronic states (96 atoms): 125 s on 16 vCPUs (Intel Xeon).", "searches for saddles and their ends with a learned potential, and not DFT (112 atoms): 29 s on one shared H100.", "rev-vdW-DF2 single point on a slab in our DFT code, with a search for lower electronic states (112 atoms): 349 s on 32 vCPUs (AMD EPYC).", "r²SCAN+rVV10 single point on a slab in our DFT code, with a search for lower electronic states (112 atoms): 304 s on 32 vCPUs (AMD EPYC).", "optB88-vdW single point on a slab in our DFT code, with a search for lower electronic states (112 atoms): 289 s on 32 vCPUs (AMD EPYC).", "RPBE single point on a slab in our DFT code, with a search for lower electronic states (112 atoms): 226 s on 32 vCPUs (Intel Xeon).", "rev-vdW-DF2 force constants of an adsorbate by finite differences in our DFT code, 3 runs (112 atoms): 954 to 3,115 s each on 16 vCPUs (AMD EPYC, Intel Xeon)."]}